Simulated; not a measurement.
{"material": "Pm-3m NdB₆(111) on C2/m Ni₃Sn₄(001)", "family": "joints between two conductors", "design": {"substrate": "Ni3Sn4", "film": "NdB6", "fit": 1}, "method": "One abrupt interface between two stoichiometric slabs in vacuum, at 0 K, with the film strained to the substrate. Indices are on the axes of each space group's standard setting. Each crystal was relaxed beforehand in r²SCAN+rVV10 in VASP. The learned potential PET-MAD ranked its faces and endings, and with D3 chose the arrangement, and but for magnetic metals and some other magnets set the film's thinning and inner displacements and each slab's far face, which DFT holds as they are. r²SCAN+rVV10 in our DFT code (PAW, 480 eV, dipole correction) relaxed up to 6 Å on each side of the interface, and the same atoms of each slab alone, for up to three pairs of endings. The values are those of the pair with the highest work of separation less the cost of its two cuts, which is the potential's less what the bare slabs gain in DFT.", "check_against_measurements": {"summary": "The works were compared with published values for 30 pairs. The 6 pairs of solid elements, whose values rest on estimated surface energies, were 0.27 J/m² off (root mean square), but the 24 of a metal on a carbide, nitride or boride, mostly measured as liquid drops and then raised by 28% (the median by which the solid metals' calculated surface energies exceed their liquids' measured surface tensions), were 1.3 J/m² too high on average, and their differences hardly beat predicting none (1.15 against 1.26 J/m²). The work functions of 41 faces, nearly all of elements, were 0.31 eV off, and 0.11 eV too low on average. Works between other compounds, and the distance, are unchecked. About a fifth of the library was added after this comparison: most of its magnets, ordered alloys and semimetals, every crystal of over 24 atoms, and those with Pr, Nd or a noble gas.", "properties": {"work of separation": {"bar": "missed, with an error in a change of 1.18 J/m², against a bar of 0.45 and 1.44 for predicting no change", "least_change_taken_as_resolved": "1.45 J/m²"}, "contact potential": {"bar": "missed, with an error in a change of 0.41 eV, against a bar of 0.30 and 0.82 for predicting no change", "least_change_taken_as_resolved": "0.45 eV"}}}, "warnings": ["The 4f electrons of Nd are held in the core, as for a trivalent atom, by pslibrary's PAW files with an added f projector that was set by agreement with VASP.", "Nothing tests how far the two crystals would react in time, or whether this interface could be grown. Other faces, endings or oxygen contents can give very different values."], "caution": "Some of these results are doubtful; see the notes after them.", "substrate": {"formula": "Ni3Sn4", "space_group": "C2/m", "lattice_lengths_A": [12.135, 4.041, 5.201], "face": "(001)", "cells_in_the_ending": 1, "outer_planes_before_relaxing": "NiSn, Sn at 0.7 Å, Ni at 1.7 Å, Sn at 2.6 Å", "on_the_relaxed_bare_face": "each element's outermost atom lies at a depth of 0.0 Å for Sn and 0.3 Å for Ni", "bare_work_function_eV": 4.41}, "film": {"formula": "NdB6", "space_group": "Pm-3m", "lattice_lengths_A": [4.124, 4.124, 4.124], "face": "(111)", "cells_in_the_ending": 1, "outer_planes_before_relaxing": "B₃, Nd at 0.5 Å, B₃ at 1.0 Å, B₃ at 2.4 Å", "on_the_relaxed_bare_face": "each element's outermost atom lies at a depth of 0.0 Å for B and 0.5 Å for Nd", "note": "The lattice lengths are the unstrained crystal's, and the bare levels the strained film's.", "bare_work_function_eV": 3.99}, "fit": "4 cells of NdB₆(111) on 5 of Ni₃Sn₄(001), with [1-10] along [1-50], in 122.6 Å² and 245 atoms; the film is strained by +4.0% and +0.0% in the plane and −1.2% along its normal", "values": {"work_of_separation_J_per_m2": 1.38, "shortest_distance_across_A": 2.05, "contact_potential_eV": -0.42}, "standard_errors": {}, "definitions": {"work_of_separation_J_per_m2": "The energy to part the interface into two relaxed slabs, with the film still strained.", "shortest_distance_across_A": "The shortest distance between an atom of the substrate and one of the film.", "contact_potential_eV": "The film's work function less the substrate's, on the bare faces that join."}, "search": ["the learned potential PET-MAD, with D3's dispersion, relaxed 32 placings, and has a work of separation of 1.44 J/m² for this one", "Ni₃Sn₄ ends, before relaxing and in one cell of its face, in NiSn, Sn at 0.7 Å, Ni at 1.7 Å, Sn at 2.6 Å", "NdB₆ ends, before relaxing and in one cell of its face, in B₃, Nd at 0.5 Å, B₃ at 1.0 Å, B₃ at 2.4 Å", "the potential has no spin, and was given La in place of Nd"], "other_endings": [], "bonding": "shortest distance across 2.05 Å (B–Ni, the film's atom first); contacts within 1.17 times their covalent radii and 0.7 Å of both atoms' shortest: B–Ni 8.2 per nm² at 2.05–2.35 Å, B–Sn 3.3 per nm² at 2.32–2.56 Å, Nd–Ni 0.8 per nm² at 2.89 Å, Nd–Sn 2.4 per nm² at 3.24–3.37 Å", "structure": {"cell_A": [[-10.102, -6.068, 0.0], [10.102, -6.068, 0.0], [0.0, 0.0, 38.4]], "symbols": "Ni Sn Sn Ni Sn Sn Ni Ni Sn Sn Ni Sn Sn Ni Ni Sn Sn Ni Sn Sn Ni Ni Sn Sn Ni Sn Sn Ni Ni Sn Sn Ni Sn Sn Ni Ni Sn Sn Ni Sn Sn Ni Ni Sn Sn Ni Sn Sn Ni Ni Sn Sn Ni Sn Sn Ni Ni Sn Sn Ni Sn Sn Ni Ni Sn Sn Ni Sn Sn Ni Ni Sn Sn Ni Sn Sn Ni Ni Sn Sn Ni Sn Sn Ni Ni Sn Sn Ni Sn Sn Ni Ni Sn Sn Ni Sn Sn Ni Ni Sn Sn Ni Sn Sn Ni B B B Nd B B B B B B Nd B B B B B B Nd B B B B B B Nd B B B B B B Nd B B B B B B Nd B B B B B B Nd B B B B B B Nd B B B B B B Nd B B B B B B Nd B B B B B B Nd B B B B B B Nd B B B B B B Nd B B B B B B Nd B B B B B B Nd B B B B B B Nd B B B B B B Nd B B B B B B Nd B B B B B B Nd B B B B B B Nd B B B", "substrate_atoms": 105, "positions_from_the_learned_potential_A": [[-6.06, -5.5, 6.65], [-4.04, -3.92, 6.56], [4.04, -7.1, 7.02], [4.04, -9.4, 8.07], [-6.06, -5.7, 9.1], [-4.04, -2.87, 9.62], [4.04, -7.27, 9.79], [6.06, -6.86, 11.42], [-4.04, -5.15, 11.54], [4.04, -8.43, 12.17], [-6.06, -4.7, 13.11], [6.06, -7.05, 14.05], [-4.04, -4.26, 14.68], [4.04, -8.62, 14.8], [6.07, -8.25, 16.43], [4.04, -6.54, 16.51], [-6.01, -3.74, 17.1], [-6.08, -6.06, 18.06], [6.16, -8.38, 19.14], [-4.07, -5.71, 19.52], [-5.9, -3.93, 19.66], [-2.02, -5.5, 6.65], [-0.0, -3.92, 6.56], [8.08, -7.1, 7.02], [-2.02, -3.33, 8.07], [-2.02, -5.7, 9.1], [-0.0, -2.87, 9.62], [8.08, -7.27, 9.79], [-0.0, -0.79, 11.42], [0.0, -5.15, 11.54], [-2.02, -2.36, 12.17], [-2.02, -4.7, 13.11], [0.0, -0.98, 14.05], [-0.0, -4.26, 14.68], [-2.02, -2.55, 14.8], [-0.01, -2.16, 16.47], [8.08, -6.54, 16.5], [-2.0, -3.72, 17.18], [-2.04, -6.08, 18.05], [-0.13, -2.26, 19.31], [0.04, -5.71, 19.56], [-2.1, -4.05, 19.81], [2.02, -5.5, 6.65], [4.04, -3.92, 6.56], [-8.08, -7.1, 7.02], [2.02, -3.33, 8.07], [2.02, -5.7, 9.1], [4.04, -2.87, 9.62], [-8.08, -7.27, 9.79], [-6.06, -6.86, 11.42], [4.04, -5.15, 11.54], [2.02, -2.36, 12.17], [2.02, -4.7, 13.11], [-6.06, -7.05, 14.05], [4.04, -4.26, 14.68], [2.02, -2.55, 14.8], [-6.08, -8.25, 16.43], [-8.11, -6.54, 16.55], [1.95, -3.66, 17.24], [2.03, -6.01, 18.03], [-6.07, -8.38, 19.03], [4.0, -5.39, 19.52], [1.98, -3.63, 19.96], [-0.0, -11.57, 6.65], [2.02, -9.99, 6.56], [-0.0, -7.1, 7.02], [-0.0, -9.4, 8.07], [0.0, -11.77, 9.1], [2.02, -8.94, 9.62], [0.0, -7.27, 9.79], [2.02, -6.86, 11.42], [-8.08, -5.15, 11.54], [0.0, -8.43, 12.17], [0.0, -10.77, 13.11], [2.02, -7.05, 14.05], [2.02, -10.33, 14.68], [0.0, -8.62, 14.8], [2.03, -8.26, 16.46], [0.0, -6.55, 16.52], [0.04, -9.68, 17.47], [10.07, -6.09, 18.09], [2.52, -8.21, 19.18], [-8.11, -5.42, 19.53], [0.2, -8.46, 20.0], [6.06, -5.5, 6.65], [-2.02, -9.99, 6.56], [-4.04, -7.1, 7.02], [-4.04, -9.4, 8.07], [6.06, -5.7, 9.1], [-2.02, -8.94, 9.62], [-4.04, -7.27, 9.79], [-2.02, -6.86, 11.42], [8.08, -5.15, 11.54], [-4.04, -8.43, 12.17], [6.06, -4.7, 13.11], [-2.02, -7.05, 14.05], [-2.02, -10.33, 14.68], [-4.04, -8.62, 14.8], [-2.01, -8.25, 16.42], [-4.04, -6.57, 16.5], [6.08, -3.74, 17.15], [6.03, -6.09, 18.05], [-2.14, -8.33, 19.16], [8.02, -5.62, 19.49], [6.11, -3.93, 19.76], [-1.09, -11.05, 31.84], [5.36, -7.2, 31.83], [-1.09, -3.35, 31.83], [-3.95, -4.17, 31.44], [8.33, -6.32, 31.15], [6.83, -7.2, 31.13], [-1.77, -2.01, 31.14], [-2.76, -2.01, 29.65], [-1.26, -1.13, 29.67], [7.35, -6.31, 29.66], [-5.6, -7.21, 29.09], [-3.42, -3.26, 28.7], [-4.94, -4.17, 28.7], [-3.41, -5.06, 28.71], [-4.41, -5.07, 27.26], [-2.91, -4.16, 27.27], [-4.43, -3.28, 27.26], [7.88, -7.2, 26.76], [-5.08, -6.31, 26.3], [-1.55, -4.16, 26.31], [5.01, -8.1, 26.29], [-1.05, -11.12, 24.87], [5.52, -7.2, 24.86], [-1.05, -3.26, 24.9], [-3.88, -4.18, 24.24], [8.39, -6.31, 23.92], [6.88, -7.2, 23.89], [-1.72, -2.01, 23.95], [-2.69, -2.01, 22.46], [-1.18, -1.14, 22.5], [7.43, -6.32, 22.43], [-0.48, -4.01, 22.21], [-3.26, -3.26, 21.46], [-4.81, -4.12, 21.47], [-3.24, -4.97, 21.54], [3.96, -8.01, 31.84], [0.31, -10.23, 31.83], [-6.14, -6.38, 31.83], [1.1, -1.13, 31.44], [3.28, -9.36, 31.15], [1.78, -10.23, 31.13], [-6.83, -5.04, 31.14], [-7.81, -5.05, 29.65], [-6.31, -4.17, 29.67], [2.3, -9.35, 29.66], [-0.55, -4.17, 29.09], [-8.47, -6.3, 28.7], [0.11, -1.14, 28.7], [1.64, -2.03, 28.71], [0.64, -2.03, 27.26], [-7.96, -7.19, 27.27], [-9.48, -6.31, 27.26], [2.83, -10.24, 26.76], [-0.02, -3.27, 26.32], [-6.6, -7.19, 26.29], [-0.04, -11.13, 26.3], [4.0, -8.09, 24.86], [0.48, -10.24, 24.87], [-6.08, -6.29, 24.87], [1.2, -1.18, 24.32], [3.36, -9.35, 23.89], [1.85, -10.24, 23.9], [-6.72, -5.06, 23.91], [-7.74, -5.11, 22.49], [-6.23, -4.19, 22.4], [2.34, -9.37, 22.45], [-5.61, -7.27, 22.08], [-8.43, -6.39, 21.61], [0.24, -1.19, 21.67], [1.66, -2.08, 21.43], [-6.14, -8.01, 31.84], [0.31, -4.17, 31.83], [3.96, -6.38, 31.83], [1.1, -7.2, 31.44], [3.28, -3.29, 31.15], [1.78, -4.16, 31.13], [3.28, -5.04, 31.14], [2.29, -5.05, 29.65], [3.79, -4.17, 29.67], [2.3, -3.28, 29.66], [-0.55, -10.24, 29.09], [1.63, -6.3, 28.7], [0.11, -7.2, 28.7], [1.64, -8.09, 28.71], [0.64, -8.1, 27.26], [2.14, -7.19, 27.27], [0.62, -6.31, 27.26], [2.83, -4.17, 26.76], [-0.03, -9.34, 26.3], [3.5, -7.2, 26.29], [-0.03, -5.06, 26.31], [-6.09, -8.09, 24.85], [0.48, -4.15, 24.89], [4.01, -6.3, 24.87], [1.14, -7.25, 24.37], [3.35, -3.27, 23.89], [1.85, -4.15, 23.9], [3.36, -5.05, 23.94], [2.36, -5.11, 22.49], [3.88, -4.21, 22.49], [2.36, -3.34, 22.37], [4.52, -7.41, 22.03], [1.67, -6.41, 21.74], [0.18, -7.17, 21.57], [1.65, -8.1, 21.51], [-1.09, -4.98, 31.84], [-4.74, -7.2, 31.83], [-1.09, -9.42, 31.83], [6.15, -4.17, 31.44], [-1.78, -6.32, 31.15], [-3.27, -7.2, 31.13], [-1.77, -8.08, 31.14], [-2.76, -8.08, 29.65], [-1.26, -7.2, 29.67], [-2.76, -6.31, 29.66], [4.5, -7.21, 29.09], [-3.42, -9.33, 28.7], [5.16, -4.17, 28.7], [6.69, -5.06, 28.71], [5.69, -5.07, 27.26], [-2.91, -10.22, 27.27], [-4.43, -9.35, 27.26], [-2.22, -7.2, 26.76], [5.02, -6.31, 26.3], [-1.55, -10.22, 26.29], [-5.09, -8.1, 26.29], [-1.04, -5.05, 24.89], [-4.58, -7.19, 24.88], [-1.04, -9.34, 24.86], [6.23, -4.21, 24.32], [-1.7, -6.29, 23.95], [-3.22, -7.16, 23.91], [-1.71, -8.07, 23.92], [-2.72, -8.03, 22.46], [-1.2, -7.17, 22.5], [-2.67, -6.26, 22.48], [-0.47, -10.29, 22.03], [-3.38, -9.34, 21.65], [5.3, -4.21, 21.64], [6.83, -4.96, 21.62]], "relaxed_positions_A": [[-6.06, -5.5, 6.65], [-4.04, -3.92, 6.56], [4.04, -7.1, 7.02], [4.04, -9.4, 8.07], [-6.06, -5.7, 9.1], [-4.04, -2.87, 9.62], [4.04, -7.27, 9.79], [6.06, -6.86, 11.42], [-4.04, -5.15, 11.54], [4.04, -8.43, 12.17], [-6.06, -4.7, 13.11], [6.06, -7.05, 14.05], [-4.04, -4.26, 14.68], [4.04, -8.62, 14.8], [6.07, -8.22, 16.43], [4.04, -6.52, 16.51], [-6.01, -3.75, 17.1], [-6.07, -6.08, 18.09], [6.12, -8.39, 19.12], [-4.04, -5.73, 19.52], [-5.91, -3.97, 19.65], [-2.02, -5.5, 6.65], [-0.0, -3.92, 6.56], [8.08, -7.1, 7.02], [-2.02, -3.33, 8.07], [-2.02, -5.7, 9.1], [-0.0, -2.87, 9.62], [8.08, -7.27, 9.79], [0.0, -0.79, 11.42], [0.0, -5.15, 11.54], [-2.02, -2.36, 12.17], [-2.02, -4.7, 13.11], [0.0, -0.98, 14.05], [0.0, -4.26, 14.68], [-2.02, -2.55, 14.8], [-0.01, -2.19, 16.46], [8.09, -6.53, 16.5], [-2.02, -3.72, 17.18], [-2.04, -6.09, 18.03], [-0.11, -2.31, 19.24], [0.04, -5.68, 19.57], [-2.11, -4.03, 19.79], [2.02, -5.5, 6.65], [4.04, -3.92, 6.56], [-8.08, -7.1, 7.02], [2.02, -3.33, 8.07], [2.02, -5.7, 9.1], [4.04, -2.87, 9.62], [-8.08, -7.27, 9.79], [-6.06, -6.86, 11.42], [4.04, -5.15, 11.54], [2.02, -2.36, 12.17], [2.02, -4.7, 13.11], [-6.06, -7.05, 14.05], [4.04, -4.26, 14.68], [2.02, -2.55, 14.8], [-6.07, -8.26, 16.45], [-8.08, -6.56, 16.53], [1.97, -3.68, 17.27], [2.0, -6.07, 18.0], [-6.05, -8.43, 19.04], [3.98, -5.47, 19.53], [2.0, -3.61, 20.07], [-0.0, -11.57, 6.65], [2.02, -9.99, 6.56], [-0.0, -7.1, 7.02], [-0.0, -9.4, 8.07], [0.0, -11.77, 9.1], [2.02, -8.94, 9.62], [0.0, -7.27, 9.79], [2.02, -6.86, 11.42], [-8.08, -5.15, 11.54], [0.0, -8.43, 12.17], [0.0, -10.77, 13.11], [2.02, -7.05, 14.05], [2.02, -10.33, 14.68], [0.0, -8.62, 14.8], [2.03, -8.26, 16.43], [-0.01, -6.56, 16.51], [0.05, -9.67, 17.48], [10.1, -6.12, 18.03], [2.51, -8.26, 19.14], [-8.15, -5.42, 19.51], [0.23, -8.49, 20.01], [6.06, -5.5, 6.65], [-2.02, -9.99, 6.56], [-4.04, -7.1, 7.02], [-4.04, -9.4, 8.07], [6.06, -5.7, 9.1], [-2.02, -8.94, 9.62], [-4.04, -7.27, 9.79], [-2.02, -6.86, 11.42], [8.08, -5.15, 11.54], [-4.04, -8.43, 12.17], [6.06, -4.7, 13.11], [-2.02, -7.05, 14.05], [-2.02, -10.33, 14.68], [-4.04, -8.62, 14.8], [-2.01, -8.26, 16.43], [-4.05, -6.58, 16.5], [6.08, -3.74, 17.17], [6.04, -6.09, 18.07], [-2.12, -8.36, 19.14], [8.07, -5.65, 19.47], [6.12, -3.97, 19.8], [-1.14, -11.03, 31.77], [5.31, -7.18, 31.76], [-1.14, -3.33, 31.76], [-4.01, -4.15, 31.37], [8.27, -6.3, 31.08], [6.78, -7.18, 31.06], [-1.83, -1.99, 31.07], [-2.81, -1.99, 29.58], [-1.31, -1.12, 29.6], [7.29, -6.29, 29.58], [-5.65, -7.19, 29.02], [-3.48, -3.24, 28.63], [-4.99, -4.15, 28.63], [-3.47, -5.04, 28.63], [-4.47, -5.05, 27.19], [-2.97, -4.14, 27.2], [-4.49, -3.26, 27.19], [7.82, -7.18, 26.68], [-5.12, -6.3, 26.28], [-1.59, -4.14, 26.27], [4.97, -8.08, 26.27], [-1.09, -11.1, 24.83], [5.48, -7.18, 24.83], [-1.09, -3.24, 24.86], [-3.92, -4.16, 24.22], [8.36, -6.29, 23.92], [6.84, -7.19, 23.89], [-1.74, -1.99, 23.95], [-2.72, -2.0, 22.46], [-1.2, -1.11, 22.5], [7.39, -6.29, 22.45], [-0.5, -3.9, 22.19], [-3.29, -3.24, 21.48], [-4.83, -4.12, 21.49], [-3.23, -4.94, 21.55], [3.91, -7.99, 31.77], [0.25, -10.21, 31.76], [-6.19, -6.36, 31.76], [1.04, -1.12, 31.37], [3.22, -9.34, 31.08], [1.73, -10.21, 31.06], [-6.88, -5.02, 31.07], [-7.86, -5.03, 29.58], [-6.36, -4.15, 29.6], [2.24, -9.33, 29.58], [-0.6, -4.15, 29.02], [-8.53, -6.28, 28.63], [0.06, -1.12, 28.63], [1.58, -2.01, 28.63], [0.58, -2.01, 27.19], [-8.02, -7.17, 27.2], [-9.54, -6.29, 27.19], [2.77, -10.22, 26.68], [-0.07, -3.25, 26.28], [-6.64, -7.18, 26.26], [-0.08, -11.11, 26.27], [3.96, -8.07, 24.82], [0.44, -10.22, 24.85], [-6.12, -6.28, 24.84], [1.17, -1.11, 24.34], [3.33, -9.33, 23.91], [1.82, -10.23, 23.92], [-6.75, -5.04, 23.93], [-7.76, -5.08, 22.5], [-6.24, -4.17, 22.44], [2.32, -9.37, 22.46], [-5.67, -7.26, 22.08], [-8.43, -6.36, 21.63], [0.23, -1.15, 21.7], [1.65, -2.02, 21.5], [-6.19, -7.99, 31.77], [0.25, -4.15, 31.76], [3.91, -6.36, 31.76], [1.04, -7.18, 31.37], [3.22, -3.27, 31.08], [1.73, -4.14, 31.06], [3.22, -5.02, 31.07], [2.24, -5.03, 29.58], [3.74, -4.15, 29.6], [2.24, -3.26, 29.58], [-0.6, -10.22, 29.02], [1.57, -6.28, 28.63], [0.06, -7.18, 28.63], [1.58, -8.07, 28.63], [0.58, -8.08, 27.19], [2.09, -7.17, 27.2], [0.56, -6.29, 27.19], [2.77, -4.15, 26.68], [-0.07, -9.32, 26.27], [3.45, -7.18, 26.25], [-0.08, -5.03, 26.28], [-6.13, -8.07, 24.81], [0.45, -4.13, 24.86], [3.97, -6.28, 24.83], [1.09, -7.2, 24.4], [3.31, -3.24, 23.88], [1.81, -4.14, 23.89], [3.33, -5.03, 23.92], [2.32, -5.09, 22.49], [3.86, -4.19, 22.48], [2.33, -3.31, 22.38], [4.5, -7.44, 22.04], [1.7, -6.44, 21.76], [0.18, -7.17, 21.58], [1.64, -8.11, 21.54], [-1.14, -4.96, 31.77], [-4.8, -7.18, 31.76], [-1.14, -9.4, 31.76], [6.09, -4.15, 31.37], [-1.83, -6.3, 31.08], [-3.32, -7.18, 31.06], [-1.83, -8.06, 31.07], [-2.81, -8.06, 29.58], [-1.31, -7.18, 29.6], [-2.81, -6.29, 29.58], [4.45, -7.19, 29.02], [-3.48, -9.31, 28.63], [5.11, -4.15, 28.63], [6.63, -5.04, 28.63], [5.63, -5.05, 27.19], [-2.97, -10.2, 27.2], [-4.49, -9.33, 27.19], [-2.28, -7.18, 26.68], [4.98, -6.29, 26.27], [-1.6, -10.21, 26.26], [-5.13, -8.08, 26.26], [-1.08, -5.03, 24.85], [-4.61, -7.18, 24.84], [-1.08, -9.32, 24.82], [6.19, -4.17, 24.3], [-1.72, -6.28, 23.94], [-3.25, -7.14, 23.89], [-1.73, -8.05, 23.91], [-2.73, -8.01, 22.45], [-1.2, -7.14, 22.49], [-2.68, -6.23, 22.47], [-0.5, -10.31, 22.1], [-3.38, -9.32, 21.66], [5.29, -4.19, 21.65], [6.82, -4.93, 21.65]], "largest_force_eV_per_A": 0.041}, "notes_on_the_results": {"warnings": ["The joined cell has rearranged, moving an atom of Ni in Ni₃Sn₄ by 1.5 Å, and another search could end elsewhere.", "Alone, the slab of Ni₃Sn₄ has rearranged, moving an atom of Ni by 2.6 Å. Its bare levels are that slab's, and the work is measured against it."]}, "run_times": ["structure search with the learned potential PET-MAD and D3 (245 atoms): 597 s on 16 vCPUs (AMD EPYC).", "r²SCAN+rVV10 relaxation of a slab in our DFT code, 3 runs (105 to 245 atoms): 118 to 1,285 s each on 16 vCPUs (Intel Xeon).", "r²SCAN+rVV10 single point of a slab in our DFT code (245 atoms): 616 s on 60 vCPUs (Intel Xeon).", "r²SCAN+rVV10 single point of a slab in our DFT code, 2 runs (105 to 140 atoms): 197 to 321 s each on 16 vCPUs (Intel Xeon)."]}